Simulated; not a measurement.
{"material": "P-6m2 TaN(10-10) on Pm-3n Nb₃Pt(110)", "family": "joints between two conductors", "design": {"substrate": "Nb3Pt", "film": "TaN P-6m2", "fit": 1}, "method": "One abrupt interface between two stoichiometric slabs in vacuum, at 0 K, with the film strained to the substrate. Indices are on the axes of each space group's standard setting. Each crystal was relaxed beforehand in r²SCAN+rVV10 in VASP. The learned potential PET-MAD ranked its faces and endings, and with D3 chose the arrangement, and but for magnetic metals and some other magnets set the film's thinning and inner displacements and each slab's far face, which DFT holds as they are. r²SCAN+rVV10 in our DFT code (PAW, 480 eV, dipole correction) relaxed up to 6 Å on each side of the interface, and the same atoms of each slab alone, for up to three pairs of endings. The values are those of the pair with the highest work of separation less the cost of its two cuts, which is the potential's less what the bare slabs gain in DFT.", "check_against_measurements": {"summary": "The works were compared with published values for 30 pairs. The 6 pairs of solid elements, whose values rest on estimated surface energies, were 0.27 J/m² off (root mean square), but the 24 of a metal on a carbide, nitride or boride, mostly measured as liquid drops and then raised by 28% (the median by which the solid metals' calculated surface energies exceed their liquids' measured surface tensions), were 1.3 J/m² too high on average, and their differences hardly beat predicting none (1.15 against 1.26 J/m²). The work functions of 41 faces, nearly all of elements, were 0.31 eV off, and 0.11 eV too low on average. Works between other compounds, and the distance, are unchecked. About a fifth of the library was added after this comparison: most of its magnets, ordered alloys and semimetals, every crystal of over 24 atoms, and those with Pr, Nd or a noble gas.", "properties": {"work of separation": {"bar": "missed, with an error in a change of 1.18 J/m², against a bar of 0.45 and 1.44 for predicting no change", "least_change_taken_as_resolved": "1.45 J/m²"}, "contact potential": {"bar": "missed, with an error in a change of 0.41 eV, against a bar of 0.30 and 0.82 for predicting no change", "least_change_taken_as_resolved": "0.45 eV"}}}, "warnings": ["Nothing tests how far the two crystals would react in time, or whether this interface could be grown. Other faces, endings or oxygen contents can give very different values."], "substrate": {"formula": "Nb3Pt", "space_group": "Pm-3n", "lattice_lengths_A": [5.159, 5.159, 5.159], "face": "(110)", "cells_in_the_ending": 1, "outer_planes_before_relaxing": "Nb₂, Nb₂ at 0.9 Å, Pt₂ at 1.8 Å, Nb₂ at 2.7 Å", "on_the_relaxed_bare_face": "each element's outermost atom lies at a depth of 0.0 Å for Nb and 1.4 Å for Pt", "bare_work_function_eV": 4.1}, "film": {"formula": "TaN", "space_group": "P-6m2", "lattice_lengths_A": [2.931, 2.931, 2.881], "face": "(10-10)", "cells_in_the_ending": 1, "outer_planes_before_relaxing": "N, Ta at 0.8 Å, N at 2.5 Å", "on_the_relaxed_bare_face": "each element's outermost atom lies at a depth of 0.0 Å for N and 0.6 Å for Ta", "note": "The lattice lengths are the unstrained crystal's, and the bare levels the strained film's.", "bare_work_function_eV": 5.42}, "fit": "9 cells of TaN(10-10) on 2 of Nb₃Pt(110), with [1-219] along [1-11], in 75.3 Å² and 154 atoms; the film is strained by +1.6% and −2.5% in the plane and +0.1% along its normal", "values": {"work_of_separation_J_per_m2": 3.98, "shortest_distance_across_A": 2.01, "contact_potential_eV": 1.32}, "standard_errors": {}, "definitions": {"work_of_separation_J_per_m2": "The energy to part the interface into two relaxed slabs, with the film still strained.", "shortest_distance_across_A": "The shortest distance between an atom of the substrate and one of the film.", "contact_potential_eV": "The film's work function less the substrate's, on the bare faces that join."}, "search": ["the learned potential PET-MAD, with D3's dispersion, relaxed 30 placings of 3 pairs of endings, and has a work of separation of 4.18 J/m² for this one", "Nb₃Pt ends, before relaxing and in one cell of its face, in Nb₂, Nb₂ at 0.9 Å, Pt₂ at 1.8 Å, Nb₂ at 2.7 Å", "TaN ends, before relaxing and in one cell of its face, in N, Ta at 0.8 Å, N at 2.5 Å"], "other_endings": ["in the same DFT with Nb₃Pt ending in Pt₂, Nb₂ at 0.9 Å, Nb₂ at 1.8 Å, Nb₂ at 2.7 Å, which ranks 1.11 J/m² behind: contact potential +0.55 eV and work of separation 2.89 J/m², with a bare work function of 4.87 eV for Nb₃Pt and N–Pt nearest across (its joined cell's furthest atom, of Pt, moved 0.40 Å)", "in the same DFT with Nb₃Pt ending in Nb₂, Pt₂ at 0.9 Å, Nb₂ at 1.8 Å, Nb₂ at 2.7 Å, which ranks 1.22 J/m² behind: contact potential +1.68 eV and work of separation 2.73 J/m², with a bare work function of 3.74 eV for Nb₃Pt and N–Nb nearest across (its joined cell's furthest atom, of Nb, moved 0.44 Å)"], "bonding": "shortest distance across 2.01 Å (N–Nb, the film's atom first); contacts within 1.17 times their covalent radii and 0.7 Å of both atoms' shortest: N–Nb 17.3 per nm² at 2.01–2.47 Å, Ta–Nb 2.7 per nm² at 2.69–2.87 Å", "structure": {"cell_A": [[5.159, 7.296, 0.0], [-5.159, 7.296, 0.0], [0.0, 0.0, 40.32]], "symbols": "Nb Nb Pt Pt Nb Nb Nb Nb Nb Nb Pt Pt Nb Nb Nb Nb Nb Nb Pt Pt Nb Nb Nb Nb Nb Nb Pt Pt Nb Nb Nb Nb Nb Nb Pt Pt Nb Nb Nb Nb Nb Nb Pt Pt Nb Nb Nb Nb Nb Nb Pt Pt Nb Nb Nb Nb Nb Nb Pt Pt Nb Nb Nb Nb Ta N Ta N Ta N Ta N Ta N Ta N Ta N Ta N Ta N Ta N Ta N Ta N Ta N Ta N Ta N Ta N Ta N Ta N Ta N Ta N Ta N Ta N Ta N Ta N Ta N Ta N Ta N Ta N Ta N Ta N Ta N Ta N Ta N Ta N Ta N Ta N Ta N Ta N Ta N Ta N Ta N Ta N Ta N Ta N Ta N", "substrate_atoms": 64, "positions_from_the_learned_potential_A": [[-2.55, 8.31, 7.27], [0.03, 2.62, 7.28], [0.01, 0.02, 8.13], [-2.57, 10.92, 8.13], [2.57, 6.43, 8.87], [-0.0, 4.52, 8.88], [-3.86, 9.12, 9.9], [-1.28, 9.13, 9.9], [2.58, 4.62, 10.71], [-0.0, 6.32, 10.72], [0.0, 3.66, 11.66], [-2.58, 7.28, 11.66], [-2.58, 10.03, 12.56], [0.0, 0.91, 12.56], [1.29, 5.47, 13.47], [3.87, 5.47, 13.47], [-2.58, 8.21, 14.38], [0.0, 2.74, 14.38], [0.0, 0.0, 15.29], [2.58, 3.65, 15.29], [2.56, 6.38, 16.21], [0.0, 4.55, 16.24], [1.29, 1.84, 17.12], [-1.3, 9.09, 17.15], [2.57, 4.5, 17.96], [-0.06, 6.44, 18.02], [0.06, 3.46, 19.04], [-2.67, 7.44, 18.95], [-2.57, 9.88, 20.11], [-0.18, 0.99, 20.1], [1.45, 5.61, 20.35], [-1.24, 12.63, 20.35], [2.61, 8.31, 7.27], [0.03, 9.91, 7.28], [0.01, 7.31, 8.13], [2.59, 10.92, 8.13], [-2.58, 6.43, 8.87], [-0.0, 11.82, 8.88], [1.29, 9.12, 9.9], [-1.28, 1.83, 9.9], [-2.58, 4.62, 10.71], [-0.0, 13.62, 10.72], [0.0, 10.96, 11.66], [2.58, 7.28, 11.66], [2.58, 10.03, 12.56], [-0.0, 8.21, 12.56], [-3.87, 5.47, 13.47], [-1.29, 5.47, 13.47], [2.58, 8.21, 14.38], [0.0, 10.03, 14.38], [0.0, 7.3, 15.29], [-2.58, 3.65, 15.29], [-2.57, 6.38, 16.24], [0.02, 11.85, 16.21], [1.3, 9.09, 17.17], [-1.28, 1.89, 17.12], [-2.5, 4.46, 18.0], [-0.03, 13.75, 17.93], [0.04, 10.82, 18.81], [2.63, 7.46, 18.86], [2.5, 10.01, 20.24], [-0.07, 8.31, 20.19], [-3.84, 5.47, 20.37], [-1.11, 5.62, 20.38], [-1.55, 5.38, 33.05], [-3.56, 5.78, 32.22], [-2.41, 6.59, 30.52], [-4.41, 6.99, 29.68], [-1.55, 5.37, 27.99], [-3.55, 5.78, 27.14], [-2.41, 6.6, 25.46], [-4.4, 7.01, 24.63], [-3.25, 7.81, 22.86], [-3.54, 5.77, 22.33], [0.17, 2.95, 33.05], [-1.84, 3.35, 32.22], [-0.69, 4.16, 30.52], [-2.7, 4.56, 29.68], [0.17, 2.94, 27.99], [-1.83, 3.34, 27.14], [-0.68, 4.14, 25.45], [-2.7, 4.54, 24.66], [-1.56, 5.37, 23.02], [-1.86, 3.35, 22.16], [-3.27, 7.81, 33.05], [-0.12, 0.92, 32.22], [1.03, 1.73, 30.52], [-0.98, 2.13, 29.68], [-3.27, 7.8, 27.99], [-0.11, 0.91, 27.14], [1.04, 1.72, 25.42], [-0.97, 2.13, 24.59], [0.16, 2.95, 22.83], [-0.09, 0.91, 22.15], [1.32, 11.05, 33.05], [-0.69, 11.46, 32.22], [0.46, 12.26, 30.52], [3.61, 5.37, 29.68], [1.32, 11.05, 27.99], [-0.69, 11.45, 27.14], [0.46, 12.26, 25.46], [3.61, 5.37, 24.64], [-0.4, 13.48, 22.95], [-0.69, 11.5, 22.19], [3.04, 8.62, 33.05], [1.03, 9.02, 32.22], [2.18, 9.83, 30.52], [0.17, 10.24, 29.68], [3.04, 8.61, 27.99], [1.03, 9.02, 27.14], [2.18, 9.82, 25.44], [0.17, 10.22, 24.61], [1.32, 11.03, 22.9], [1.07, 9.04, 21.96], [-0.4, 13.48, 33.05], [2.75, 6.59, 32.22], [3.9, 7.4, 30.52], [1.89, 7.8, 29.68], [-0.4, 13.48, 27.99], [2.75, 6.59, 27.14], [3.9, 7.4, 25.45], [1.9, 7.8, 24.6], [3.06, 8.6, 22.83], [2.77, 6.48, 22.1], [0.75, 7.0, 33.05], [-1.26, 7.4, 32.22], [-0.11, 8.21, 30.52], [-2.12, 8.62, 29.68], [0.75, 6.99, 27.99], [-1.26, 7.4, 27.14], [-0.11, 8.21, 25.43], [-2.11, 8.61, 24.59], [-0.96, 9.42, 22.82], [-1.2, 7.36, 22.07], [2.47, 4.57, 33.05], [0.46, 4.97, 32.22], [1.61, 5.78, 30.52], [-0.4, 6.18, 29.68], [2.47, 4.56, 27.99], [0.46, 4.97, 27.14], [1.61, 5.78, 25.45], [-0.39, 6.19, 24.64], [0.77, 7.0, 22.86], [0.4, 5.0, 22.16], [-0.97, 9.43, 33.05], [-2.98, 9.83, 32.22], [-1.83, 10.64, 30.52], [1.32, 3.75, 29.68], [-0.97, 9.42, 27.99], [-2.98, 9.83, 27.14], [-1.83, 10.63, 25.44], [1.31, 3.74, 24.61], [2.48, 4.53, 22.91], [-2.97, 9.82, 22.12]], "relaxed_positions_A": [[-2.55, 8.31, 7.27], [0.03, 2.62, 7.28], [0.01, 0.02, 8.13], [-2.57, 10.92, 8.13], [2.57, 6.43, 8.87], [-0.0, 4.52, 8.88], [-3.86, 9.12, 9.9], [-1.28, 9.13, 9.9], [2.58, 4.62, 10.71], [-0.0, 6.32, 10.72], [0.0, 3.66, 11.66], [-2.58, 7.28, 11.66], [-2.58, 10.03, 12.56], [0.0, 0.91, 12.56], [1.29, 5.47, 13.47], [3.87, 5.47, 13.47], [-2.58, 8.21, 14.38], [0.0, 2.74, 14.38], [0.0, 0.0, 15.29], [2.58, 3.65, 15.29], [2.58, 6.35, 16.19], [-0.0, 4.56, 16.22], [1.28, 1.84, 17.12], [-1.3, 9.1, 17.12], [2.56, 4.48, 17.99], [-0.06, 6.44, 18.08], [0.02, 3.48, 19.05], [-2.66, 7.42, 18.9], [-2.62, 9.87, 20.1], [-0.23, 1.0, 20.08], [1.45, 5.55, 20.37], [-1.24, 12.62, 20.36], [2.61, 8.31, 7.27], [0.03, 9.91, 7.28], [0.01, 7.31, 8.13], [2.59, 10.92, 8.13], [-2.58, 6.43, 8.87], [-0.0, 11.82, 8.88], [1.29, 9.12, 9.9], [-1.28, 1.83, 9.9], [-2.58, 4.62, 10.71], [-0.0, 13.62, 10.72], [0.0, 10.96, 11.66], [2.58, 7.28, 11.66], [2.58, 10.03, 12.56], [0.0, 8.21, 12.56], [-3.87, 5.47, 13.47], [-1.29, 5.47, 13.47], [2.58, 8.21, 14.38], [0.0, 10.03, 14.38], [0.0, 7.3, 15.29], [-2.58, 3.65, 15.29], [-2.57, 6.36, 16.21], [0.02, 11.88, 16.18], [1.29, 9.1, 17.14], [-1.29, 1.88, 17.13], [-2.52, 4.45, 18.06], [-0.02, 13.75, 17.98], [0.01, 10.84, 18.8], [2.6, 7.38, 18.82], [2.53, 9.99, 20.27], [-0.1, 8.35, 20.18], [-3.83, 5.44, 20.38], [-1.07, 5.72, 20.38], [-1.52, 5.37, 33.06], [-3.53, 5.77, 32.22], [-2.38, 6.58, 30.53], [-4.39, 6.98, 29.68], [-1.52, 5.36, 28.0], [-3.52, 5.77, 27.15], [-2.38, 6.59, 25.47], [-4.38, 7.0, 24.63], [-3.22, 7.8, 22.88], [-3.52, 5.77, 22.34], [0.2, 2.94, 33.06], [-1.81, 3.34, 32.22], [-0.66, 4.15, 30.53], [-2.67, 4.55, 29.68], [0.2, 2.93, 28.0], [-1.8, 3.33, 27.15], [-0.65, 4.13, 25.46], [-2.68, 4.53, 24.66], [-1.53, 5.36, 23.01], [-1.84, 3.34, 22.2], [-3.24, 7.8, 33.06], [-0.09, 0.91, 32.22], [1.06, 1.71, 30.53], [-0.95, 2.12, 29.68], [-3.24, 7.79, 28.0], [-0.09, 0.9, 27.15], [1.06, 1.72, 25.44], [-0.94, 2.12, 24.59], [0.18, 2.94, 22.85], [-0.06, 0.91, 22.17], [1.35, 11.04, 33.06], [-0.66, 11.45, 32.22], [0.49, 12.25, 30.53], [3.64, 5.36, 29.68], [1.35, 11.04, 28.0], [-0.66, 11.44, 27.15], [0.49, 12.25, 25.47], [3.64, 5.36, 24.63], [-0.37, 13.49, 22.96], [-0.66, 11.51, 22.21], [3.07, 8.61, 33.06], [1.06, 9.01, 32.22], [2.21, 9.82, 30.53], [0.2, 10.23, 29.68], [3.07, 8.6, 28.0], [1.06, 9.01, 27.15], [2.21, 9.81, 25.45], [0.2, 10.22, 24.59], [1.35, 11.03, 22.92], [1.1, 9.03, 21.95], [-0.37, 13.47, 33.06], [2.78, 6.58, 32.22], [3.93, 7.39, 30.53], [1.92, 7.79, 29.68], [-0.37, 13.47, 28.0], [2.78, 6.58, 27.15], [3.92, 7.4, 25.45], [1.92, 7.79, 24.58], [3.08, 8.59, 22.85], [2.79, 6.48, 22.12], [0.77, 6.99, 33.06], [-1.24, 7.39, 32.22], [-0.09, 8.2, 30.53], [-2.09, 8.6, 29.68], [0.77, 6.98, 28.0], [-1.23, 7.39, 27.15], [-0.09, 8.2, 25.44], [-2.09, 8.6, 24.58], [-0.94, 9.43, 22.83], [-1.18, 7.36, 22.09], [2.49, 4.56, 33.06], [0.48, 4.96, 32.22], [1.63, 5.77, 30.53], [-0.37, 6.17, 29.68], [2.49, 4.55, 28.0], [0.49, 4.96, 27.15], [1.63, 5.77, 25.45], [-0.37, 6.18, 24.63], [0.78, 6.99, 22.88], [0.43, 4.98, 22.2], [-0.95, 9.42, 33.06], [-2.96, 9.82, 32.22], [-1.81, 10.63, 30.53], [1.34, 3.74, 29.68], [-0.95, 9.41, 28.0], [-2.95, 9.82, 27.15], [-1.8, 10.62, 25.45], [1.34, 3.73, 24.6], [2.5, 4.52, 22.93], [-2.95, 9.81, 22.15]], "largest_force_eV_per_A": 0.066}, "run_times": ["structure search with the learned potential PET-MAD and D3 (154 atoms): 177 s on 16 vCPUs (Intel Xeon).", "r²SCAN+rVV10 relaxation of a slab in our DFT code, 7 runs (64 to 154 atoms): 46 to 769 s each on 16 vCPUs (AMD EPYC).", "r²SCAN+rVV10 single point of a slab in our DFT code, 7 runs (64 to 154 atoms): 69 to 385 s each on 16 vCPUs (AMD EPYC)."]}